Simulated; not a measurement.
{"formula": "C7H7LiO4", "space_group": "P2_1/c", "property": "orbital make-up of the electronic states", "method": {"name": "r²SCAN+rVV10, with Löwdin's projections of the states", "program": "our DFT code", "known_error": "In our tests on 61 crystals, our DFT code and VASP agreed within 0.05 eV on a centre and 1 point on a share nine times in ten, but another choice of orbitals often changes a share by 10 to 60% of itself, and typically moves a centre by 0.1 eV, or by 0.3 for an early metal's d and 0.7 for a metal's p."}, "notes": ["Our DFT code projects the states on free atoms' orbitals, made orthogonal by Löwdin's method, and our own script averages over energy, so counts and shares are approximate.", "A shell's centre is the mean energy of the middle 80% of its filled states, over all its element's atoms, and its marks are the means around their 10% and 90% points. Its count includes its share of the bonds, so a formally empty shell has one too.", "What a shell has below the lowest energy that is counted, as in the 2s bands of N, O and F, is left out, so its count can be short.", "Energies are from the valence-band top, and states are counted down to −12 eV. A shell may have gaps between its marks, so its centre is a mean and needn't be a level. Weight in a distant band can pull a mark far out, and the centre too.", "The shares of the highest filled and the lowest empty state are means over any states that are degenerate with them. Those within 0.3 eV can differ, since a flatter band nearby can outweigh that state.", "The rest of the states lies in shells that aren't named, such as most elements' outer s, or in no orbital, as between the atoms. Most metals' empty p shells aren't projected on, so their neighbours' counts and shares take in part of that weight.", "The remaining notes are on the crystal's structure and ground state.", "The gap in r²SCAN+rVV10 is typically 20 to 30% too narrow, by our tests."], "structure": {"cell": {"a": 12.871, "b": 4.673, "c": 12.708, "beta": 109.86}, "sites": [["Li", "4e", 0.0037, 0.0501, 0.3523], ["H", "4e", 0.0959, -0.0215, 0.8491], ["H", "4e", 0.142, 0.2192, 0.7897], ["H", "4e", 0.1816, 0.6048, 0.7142], ["H", "4e", 0.2864, 0.5833, 0.4201], ["H", "4e", 0.3888, 0.0628, 0.7808], ["H", "4e", 0.4401, 0.2303, 0.4696], ["H", "4e", 0.488, -0.034, 0.6497], ["C", "4e", 0.1549, 0.7183, 0.5386], ["C", "4e", 0.2509, 0.5212, 0.5711], ["C", "4e", 0.2837, 0.118, 0.1757], ["C", "4e", 0.309, 0.0347, 0.9982], ["C", "4e", 0.3673, 0.177, 0.7019], ["C", "4e", 0.3949, 0.2298, 0.0261], ["C", "4e", 0.4224, 0.1235, 0.6274], ["O", "4e", 0.0737, 0.1379, 0.7946], ["O", "4e", 0.1136, 0.7035, 0.938], ["O", "4e", 0.1165, 0.7061, 0.1145], ["O", "4e", 0.2353, 0.0538, 0.2519]], "relaxed_in": "r²SCAN+rVV10", "starting_structure": "a measured one from the Crystallography Open Database"}, "values": {"filled_shells": {"H 1s": {"electrons_per_atom": 0.6, "centre_eV": -6.27, "lower_mark_eV": -9.7, "upper_mark_eV": -3.2}, "C 2p": {"electrons_per_atom": 2.7, "centre_eV": -4.78, "lower_mark_eV": -9.5, "upper_mark_eV": -0.7}, "O 2p": {"electrons_per_atom": 4.8, "centre_eV": -4.11, "lower_mark_eV": -8.2, "upper_mark_eV": -1.3}}, "shares_within_0.3_eV_of_the_valence_band_top_percent": {"C 2p": 74, "O 2p": 25, "the rest": 1}, "shares_within_0.3_eV_of_the_conduction_band_bottom_percent": {"C 2p": 78, "O 2p": 16, "H 1s": 1, "the rest": 5}, "shares_of_the_highest_filled_state_percent": {"C 2p": 76, "O 2p": 23, "the rest": 1}, "shares_of_the_lowest_empty_state_percent": {"C 2p": 78, "O 2p": 15, "the rest": 7}}, "ground_state": {"method": "r²SCAN+rVV10", "program": "our DFT code", "energy_above_hull_meV_per_atom": 133, "magnetic_order": "none"}, "run_times": {"this_property": ["Our DFT code, r²SCAN+rVV10 single point with density of states (76 atoms, 54 k-points, 300-point k-mesh for the density of states): 2.5 min on 16 vCPUs (AMD EPYC)."]}}